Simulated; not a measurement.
{"what": "The least recoil energy that knocks O off a surface, as in sputtering and in the ion step of plasma atomic layer etching", "surface": "fluorinated bixbyite In₂O₃(111), with 3.4 bridging F per nm²", "kick": "It's given to the O atom, 50° from the outward normal, towards one azimuth that was drawn at random from those with no atom straight ahead.", "series": "Other records change the material, its ending, the modifier, its coverage, the kicked atoms or the angle.", "method": "Born–Oppenheimer molecular dynamics in plane-wave PAW DFT, with r²SCAN in VASP, a cutoff of 400 eV and no dipole correction. It has Γ alone, Gaussian smearing of 0.08 eV, whose free energy it follows, and the PAW files F, In_d and O.", "search": "The kicked atoms are given one common velocity, and the rest start still, at 0 K. Velocity Verlet moves them on VASP's forces, with no thermostat and a time step that keeps each move under about 0.1 Å. As bonds stretch, the electrons are solved again from spin-polarised starts, and a lower state is taken. A trial near the threshold then goes back to about where that state became the lower. The energy that it still gains is added to the outward motion of the kicked atoms and their ligands. A trial ends once the leading atom has turned back, or has come clear, with whatever it carries, by 2.5 Å more than the covalent radii's sum and at least 4 Å, or by 0.8 Å less once it's over the whole slab and pulled by under 0.2 eV/Å. One that does neither in 1.6 ps or 700 steps, or that nears the slab's next image, counts as not leaving. One that is clear counts as leaving if it has energy to spare. That is its kinetic energy along the normal, less the binding that remains and the numerical drift of the total energy, of which a hot molecule, or one with atoms that weren't kicked, is charged only its rise's share. The binding comes from the slab and the fragment calculated apart, each neutral and as it stands. Kicks are tried until one that takes it off and one that doesn't lie within 6%. That assumes that a stronger kick never does less, which can fail where the atom runs into others or can take them with it. Where that seemed likely, a weaker kick was tried too.", "limits": "This is one site and one direction, and counts only the first flight. What leaves is taken to be neutral, and the electrons stay in their lowest state that was found. Their total spin is free to change, which a real flight may be too quick for, and would then cost more. There are no vibrations, which would spread the threshold, and no spin–orbit coupling, which would lower it for a heavy open-shell atom. It isn't the ion energy at which sputtering begins, since an ion passes on only part of its energy, and that has to be turned outwards.", "check_against_measurements": "Three thresholds in r²SCAN were checked against electron-beam damage. A threshold's largest part is the energy to free an atom, which was checked by 24 elements' cohesive energies, without zero-point or spin–orbit terms. In r²SCAN those are a mean of 0.36 eV (6%) off, and the differences between elements 0.51 eV (25%), of which 94% have the right sign. The three thresholds meet the marks that were set beforehand, and those differences miss theirs, of 20%. Neither check has a surface of this sort, so it's unchecked.", "slab": "In₄₈F₁₂O₆₆, over 178 Å². The slab was cut from the bulk crystal, with 3 trilayers, of which the lowest is held. Some of the top layer's O were each exchanged for two F, at places that were sought with the learned potential PET-MAD and ranked in r²SCAN+rVV10. Its back has the same ending, which is held too. Its lattice is r²SCAN+rVV10's, from our DFT code. Its free atoms were relaxed in r²SCAN in VASP, to a largest force of 0.04 eV/Å.", "threshold_in_r²SCAN": {"eV": 7.27, "between_eV": [7.074, 7.463], "found": "as the middle of those two kicks, to within 2.7%", "the_O_leaves_just_above_it_as": "O", "ratio_to_the_frozen_removal_energy": 1.16}, "the_kicked_atoms": {"about": "In r²SCAN, before the kick. Bonds are judged by distance, up to 1.25 times the covalent radii's sum, but none is counted between a compound's cations, and only one for an H on a non-metal. Bader's charges scatter by about 0.1 e between like atoms.", "kicked_mass_Da": 16.0, "depth_of_the_O_under_the_highest_atom_Å": 0.63, "bonds_to_the_rest_Å": {"O–In": [2.11, 2.13, 2.15]}, "in_the_way": "Going straight, a kicked O would pass 1.76 Å from In 107. They're 2.13 Å apart at rest, and their covalent radii sum to 2.08. So it probably has to squeeze past, and the threshold may not be a measure of its bonds alone.", "Bader_charges_e": {"the_kicked_O": -1.21, "mean_of_the_atoms_that_hold_it": {"In": 1.93}}, "the_slab's_gap_on_these_k_points_eV": 1.75}, "frozen_removal_energy": {"about": "The energy to take the kicked atoms far away with every atom frozen, theirs and the slab's, as single points on the r²SCAN structure. The slab and the free atoms are each neutral, and each the lowest that a few starting spins led to. The other methods start from r²SCAN's electronic states, and only rVV10 has long-range dispersion. Nothing relaxes, so it's more than a desorption energy.", "eV": {"r²SCAN": 6.26, "r²SCAN+rVV10": 6.33, "PBEsol": 6.35, "RPBE": 5.55, "HSE06": 6.05}, "the_methods": "agree that it costs energy", "spread_eV": 0.79, "spread_%_of_r²SCAN's": 12.7, "moments_in_r²SCAN_μB": {"free O": 2, "the slab that is left": 0.0}}, "trials_in_r²SCAN": [{"kick_eV": 7.074, "outcome": "the O turned back", "after_fs": 147, "steps_calculated": 70, "highest_rise_Å": 2.79, "gained_by_changes_of_spin_state_eV": 0.03, "drift_of_the_total_energy_%_of_the_kick": 0.9}, {"kick_eV": 7.463, "outcome": "O leaves", "after_fs": 99, "steps_calculated": 55, "highest_rise_Å": 3.22, "kinetic_energy_along_the_normal_eV": 0.13, "binding_that_remains_eV": 0.1, "spare_eV": 0.04, "gained_by_changes_of_spin_state_eV": 0.02, "drift_of_the_total_energy_%_of_the_kick": -0.1}, {"kick_eV": 8.454, "outcome": "O leaves", "after_fs": 65, "steps_calculated": 51, "highest_rise_Å": 3.21, "kinetic_energy_along_the_normal_eV": 0.95, "binding_that_remains_eV": 0.1, "spare_eV": 0.77, "gained_by_changes_of_spin_state_eV": 0.03, "drift_of_the_total_energy_%_of_the_kick": 0.8}, {"kick_eV": 14.09, "outcome": "O leaves", "after_fs": 39, "steps_calculated": 48, "highest_rise_Å": 3.16, "kinetic_energy_along_the_normal_eV": 4.65, "binding_that_remains_eV": 0.09, "spare_eV": 4.48, "gained_by_changes_of_spin_state_eV": 0.07, "drift_of_the_total_energy_%_of_the_kick": 0.6}], "the_slowest_flight_that_left": {"about": "In r²SCAN, after the kick of 7.463 eV. The rise, the kinetic energy and the pull are along the normal, for the centre of mass of the kicked atoms with any ligands that hung on them, less any that have broken away. Their moment is that within the PAW spheres, which hold only part of it.", "columns": ["fs", "rise_Å", "kinetic_energy_eV", "the_cell's_potential_energy_eV", "pull_back_eV_per_Å", "moment_μB"], "rows": [[9.05, 0.55, 3.05, 2.2, -0.81, 0.0], [17.58, 1.07, 2.92, 3.5, 2.09, 0.0], [26.25, 1.54, 1.97, 4.48, 1.96, 0.97], [38.73, 2.05, 0.97, 5.44, 1.66, 1.17], [54.97, 2.5, 0.43, 5.96, 0.79, 1.32], [84.12, 3.02, 0.17, 6.14, 0.21, 1.46]], "hardest_pull_eV_per_Å": 2.23, "at_a_rise_of_Å": 1.46, "as_O_comes_clear": {"angle_from_the_normal_deg": 61, "kinetic_energy_of_its_sideways_motion_eV": 0.41, "kinetic_energy_of_the_slab_eV": 0.71, "largest_move_of_an_atom_of_the_slab_Å": 0.49}}, "least_energy_of_a_particle_that_could_give_the_kick": {"about": "By the kinematics of one elastic head-on collision, from the r²SCAN threshold. They hold only for one direct hit from behind the atom, as by an electron that has crossed a thin foil, and aren't thresholds for a plasma's ions.", "an_ion_eV": {"He": 11.4, "Ne": 7.37, "Ar": 8.9, "Kr": 13.5, "Xe": 18.8}, "an_electron_keV": 50.5}, "tests_of_the_method": {"The frozen removal energy in r²SCAN on a shifted 2×2 mesh": {"eV": 6.47, "difference_eV": 0.22, "difference_%": 3.5}}, "structure": {"about": "In Å, with atoms counted from 0.", "cell": [[14.324, 0.0, 0.0], [-7.162, 12.405, 0.0], [0.0, 0.0, 22.6]], "symbols": ["F", "F", "F", "F", "F", "F", "O", "O", "O", "O", "O", "O", "O", "O", "O", "In", "In", "In", "In", "In", "In", "In", "In", "In", "In", "In", "In", "In", "In", "In", "In", "O", "O", "O", "O", "O", "O", "O", "O", "O", "O", "O", "O", "O", "O", "O", "O", "O", "O", "O", "O", "O", "O", "O", "O", "In", "In", "In", "In", "In", "In", "In", "In", "In", "In", "In", "In", "In", "In", "In", "In", "O", "O", "O", "O", "O", "O", "O", "O", "O", "O", "O", "O", "O", "O", "O", "O", "O", "O", "O", "O", "O", "O", "O", "O", "In", "In", "In", "In", "In", "In", "In", "In", "In", "In", "In", "In", "In", "In", "In", "In", "O", "O", "O", "O", "O", "O", "O", "O", "O", "F", "F", "F", "F", "F", "F"], "positions": [[5.206, 8.733, 2.0], [12.12, 3.526, 2.0], [4.151, 0.143, 2.001], [1.662, 9.144, 2.285], [-1.592, 9.274, 2.285], [-0.077, 6.39, 2.285], [0.23, 12.391, 2.653], [3.451, 6.006, 2.653], [-3.689, 6.41, 2.653], [7.274, 6.145, 2.839], [8.844, 3.03, 2.839], [5.36, 3.228, 2.839], [8.93, 9.038, 2.889], [10.521, 0.148, 2.889], [2.026, 3.216, 2.889], [3.485, 8.084, 3.189], [-1.586, 11.382, 3.19], [-1.907, 5.341, 3.19], [5.366, 5.315, 3.258], [9.079, 5.097, 3.258], [7.034, 1.99, 3.258], [10.812, 2.217, 3.339], [6.994, 8.256, 3.339], [3.672, 1.93, 3.34], [-0.003, 8.269, 3.432], [1.789, 11.287, 3.535], [1.715, 5.209, 3.535], [-3.512, 8.311, 3.536], [-5.401, 10.977, 3.654], [5.042, 11.591, 3.654], [0.352, 2.24, 3.654], [12.827, 1.309, 3.797], [6.772, 10.455, 3.797], [1.878, 0.639, 3.798], [3.502, 10.012, 4.106], [-3.265, 10.432, 4.107], [-0.246, 4.362, 4.107], [5.2, 7.438, 4.201], [5.278, 0.785, 4.202], [11.001, 4.179, 4.202], [1.661, 7.307, 4.317], [-0.001, 10.191, 4.318], [-1.668, 7.31, 4.318], [7.315, 2.242, 5.343], [5.44, 4.944, 5.343], [8.718, 5.217, 5.343], [10.549, 1.846, 5.556], [3.481, 2.341, 5.555], [7.445, 8.213, 5.557], [1.931, 4.874, 5.725], [-3.91, 8.291, 5.726], [1.971, 11.643, 5.726], [0.288, 2.02, 5.845], [5.263, 11.647, 5.846], [-5.562, 11.14, 5.845], [10.494, 4.055, 6.22], [5.423, 1.284, 6.221], [5.559, 7.062, 6.22], [6.885, 10.179, 6.18], [2.06, 0.874, 6.178], [12.531, 1.349, 6.181], [7.156, 4.134, 6.396], [-0.005, 4.139, 6.332], [3.574, 10.332, 6.331], [-3.58, 10.335, 6.331], [3.82, 4.212, 6.503], [8.756, 1.206, 6.505], [8.897, 6.981, 6.505], [1.785, 6.924, 6.49], [0.271, 10.49, 6.49], [-2.061, 7.394, 6.49], [1.89, 9.024, 6.821], [-0.294, 6.254, 6.819], [-1.603, 9.532, 6.819], [-3.259, 12.371, 6.962], [5.179, 9.038, 6.965], [-1.929, 3.397, 6.964], [3.76, 6.425, 7.159], [10.843, 5.932, 7.16], [6.876, 0.046, 7.16], [5.596, 3.034, 7.418], [8.889, 3.331, 7.416], [6.988, 6.034, 7.418], [1.663, 0.974, 8.331], [7.171, 10.476, 8.333], [12.649, 0.957, 8.335], [3.332, 4.08, 8.514], [9.026, 7.476, 8.515], [9.12, 0.849, 8.516], [0.252, 3.928, 8.559], [-3.889, 10.218, 8.56], [3.631, 10.661, 8.559], [-1.872, 7.63, 8.867], [0.38, 10.211, 8.868], [1.489, 6.97, 8.869], [-0.351, 6.034, 9.022], [2.11, 9.087, 9.025], [-1.764, 9.691, 9.021], [-3.663, 12.354, 9.148], [-1.71, 3.058, 9.149], [5.367, 9.398, 9.15], [0.0, 0.0, 9.198], [10.649, 6.344, 9.374], [7.328, 0.008, 9.374], [3.503, 6.053, 9.375], [7.277, 6.283, 9.511], [5.237, 3.161, 9.512], [8.961, 2.958, 9.51], [1.893, 2.926, 9.5], [8.748, 9.3, 9.498], [10.84, 0.178, 9.499], [-2.017, 5.056, 9.812], [3.792, 8.132, 9.814], [-1.778, 11.624, 9.811], [8.964, 5.052, 9.93], [5.462, 5.238, 9.932], [7.052, 2.115, 9.931], [10.893, 2.252, 10.071], [3.662, 1.842, 10.071], [6.925, 8.309, 10.072], [0.058, 1.88, 10.384], [5.51, 11.503, 10.381], [-5.558, 11.425, 10.381], [-4.126, 8.145, 10.701], [2.173, 4.757, 10.702], [1.957, 11.904, 10.701]], "held_atoms": [0, 1, 2, 3, 4, 5, 6, 7, 8, 9, 10, 11, 12, 13, 14, 15, 16, 17, 18, 19, 20, 21, 22, 23, 24, 25, 26, 27, 28, 29, 30, 31, 32, 33, 34, 35, 36, 37, 38, 39, 40, 41, 42], "kicked_atoms": [117], "direction_of_the_kick": [-0.747, 0.168, 0.643], "moves_of_over_0.2_Å_by_the_end_of_the_trial_at_7.463_eV": {"O 85": [-0.11, 0.1, 0.21], "O 88": [0.19, 0.27, 0.37], "In 107": [-0.33, 0.12, 0.11], "In 110": [-0.05, -0.26, 0.14], "O 116": [-0.18, -0.07, 0.09], "O 117": [-2.95, 0.03, 3.22], "F 125": [-0.09, -0.18, 0.09]}}, "run_times": ["r²SCAN relaxation in VASP (126 atoms): 1,113 s on 32 vCPUs (AMD EPYC).", "single point in VASP (r²SCAN), 7 runs (125 to 126 atoms): 167 to 1,844 s each on 32 vCPUs (AMD EPYC, Intel Xeon).", "single points of a free atom or molecule in VASP, in several spin states (r²SCAN) (1 atoms): 37 s on 16 vCPUs (AMD EPYC).", "a leg of a r²SCAN trajectory in VASP, 20 runs (126 atoms): 2,552 to 6,854 s each on 32 vCPUs (AMD EPYC, Intel Xeon).", "single points in VASP (r²SCAN, r²SCAN+rVV10, PBEsol, RPBE), 2 runs (125 to 126 atoms): 310 to 611 s each on 32 vCPUs (AMD EPYC).", "single points of a free atom or molecule in VASP, in several spin states (r²SCAN, r²SCAN+rVV10, PBEsol, RPBE) (1 atoms): 45 s on 16 vCPUs (AMD EPYC).", "r²SCAN single point in VASP, with Bader's charges by critic2 (126 atoms): 297 s on 32 vCPUs (AMD EPYC).", "single points in VASP (r²SCAN, HSE06), 2 runs (125 to 126 atoms): 1,625 to 2,102 s each on 32 vCPUs (AMD EPYC).", "single points of a free atom or molecule in VASP, in several spin states (r²SCAN, HSE06) (1 atoms): 55 s on 16 vCPUs (AMD EPYC)."]}